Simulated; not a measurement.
{"what": "One Ar atom of 75 eV hits bare Mo(110), along the normal, as an ion from a plasma would", "aimed_at": "point 1 of an evenly scattered sequence", "series": "Other records change one of the energy, the projectile, the angle, the aim and the surface.", "method": "Born–Oppenheimer dynamics on r²SCAN forces from plane-wave PAW DFT in VASP, at a cutoff of 400 eV, with the PAW files Mo_sv_GW and Ar_GW, the Γ point, Gaussian smearing of 0.2 eV and no dipole correction. Our script moved the atoms by velocity Verlet, with a varying time step. The slab was relaxed in r²SCAN, to forces of 0.03 eV/Å, and starts at rest, with no thermal or zero-point motion. The Ar arrives as a neutral atom with 75 eV far from the surface, and stands for an ion that has been neutralised on its way in. The atoms at the slab's back are on weak springs, with friction and a mass of at least 16 daltons, so that they take up the shock as a deep solid would. Atoms over 5.4 Å to the side of the first contact have a weaker friction, which takes up what would have spread sideways, unless the projectile has touched them or they're off their sites. Spin-polarised states are tried as atoms come loose, but only for H and for those with two or more unpaired electrons when free, and not always for fast ones, which can be taken out from 1 Å beyond a bond's length. If a trial's state is lower, and the atom or group that gains the moment is loose, that gets the difference back as motion, having been pulled back by too high a state. Otherwise the difference is lost. Whatever comes clear of the slab is taken out of the cell, and its energy is corrected for the rest of its way by calculating it and the slab apart. The run ends 60 fs after the last atom had 1 eV or was on its way out, or at a limit of time or steps. It goes on for up to 510 fs after the hardest collision while a halogen, or a projectile heavier than He, is driven in and most of the energy is potential, since it may then rebound. If a bond has changed, an atom other than H is over 2 Å from its place, or the slab has gained or lost an atom, it's then relaxed with its back held, which is a sudden quench.", "surface": "The slab was cut from the bulk crystal, with 5 atomic layers. The lowest 2 are held at the bulk's places. For this impact it was repeated sideways, to 2.17 times the area. The cell is Mo₁₃₀, over 182 Å², and 8.8 Å thick. Here only 26 atoms count as its back, and the rest are free.", "known_errors": "This is one trajectory, and no yield or mean. The first collision changes smoothly with the aim and the energy, but what leaves and what damage stays can change wholly with a shift of a few tenths of an Å, as a real surface's vibrations would bring. The surface is undamaged, where one under a plasma is soon disordered. The electrons stay in their ground state, so an ion's neutralisation energy and any heating of the electrons are left out. Along the part of its path that lies no more than 1 Å outside the slab, Lindhard and Scharff's formula puts the projectile's loss to them at 2.4 eV (3% of its energy), which is only a rough guide for so slow an atom. The usual cells' sizes and frictions were tested with the learned potential NEP89 and a ZBL repulsion, on 780 impacts of Ar at 25 to 75 eV on 13 surfaces, against cells of about 800 to 1,500 atoms, which for the amorphous ones were wider but no deeper. The projectile's fate was the same in 97%, and the energy that it kept differed by a mean 0.4% of the impact's. Where either cell lost an atom off its top, both lost as many in about 70%. The counts of broken bonds differed by 28% of their mean. In r²SCAN this method passed our check against measured scattering and trapping of noble gases on Pt and W, which doesn't test damage or sputtering. For Xe of 4 to 14 eV on Pt(111), the 89 of 96 trajectories that left at the measured angles lost a mean 47% of their energy, against 53% measured at 800 K (Rettner, Barker and Bethune, Phys. Rev. Lett. 67, 2183 (1991), read off a later replot). Their mean error was 11% of the loss, and 34% of its larger changes, of which 94% had the right sign. That met the mark that we had set beforehand. Of He atoms of 8, 15 and 25 eV on W(100), in a narrower cell of 64 atoms with the c(2×2) reconstruction, 0 of 32, 4 of 32, 9 of 32 weren't reflected, which a thin slab and a short run overstate, against 1%, 6%, 20% measured (van Gorkum and Kornelsen, Radiat. Eff. 52, 25 (1980)). That met the mark that we had set beforehand.", "depths": "Depths count down from the host's top, which is the highest atom of its own elements in the slab at rest, outside any loose molecule, and are negative above that. Bonds are judged by distance.", "first_atoms_near_the_line_of_flight_in_r²SCAN": [{"atom": "Mo", "depth_Å": 0.0, "off_the_line_by_Å": 0.87, "bonded_to": "10 Mo", "its_shortest_bond_Å": 2.64, "Bader_charge_e": -0.06}, {"atom": "Mo", "depth_Å": 2.12, "off_the_line_by_Å": 0.84, "bonded_to": "14 Mo", "its_shortest_bond_Å": 2.64, "Bader_charge_e": 0.06}, {"atom": "Mo", "depth_Å": 4.37, "off_the_line_by_Å": 0.87, "bonded_to": "14 Mo", "its_shortest_bond_Å": 2.72, "Bader_charge_e": 0.02}, {"atom": "Mo", "depth_Å": 6.62, "off_the_line_by_Å": 0.84, "bonded_to": "14 Mo", "its_shortest_bond_Å": 2.64, "Bader_charge_e": 0.05}], "outcome_in_r²SCAN": "The Ar is reflected, and keeps 2.37 eV (3.2% of its energy). Nothing else leaves within 392 fs. Once relaxed, atoms of the slab that have moved by over 1 Å: 6 Mo (the deepest began level with the host's top), of which 3 took a like atom's place. The furthest move is 2.80 Å. Bonds between its remaining atoms that are broken: 33 Mo–Mo. New ones: 16 Mo–Mo (2.51 to 3.13 Å).", "the_trajectory_in_r²SCAN": {"fs": 392, "steps": 123, "the_projectile's_greatest_depth_Å": 0.81, "its_closest_approaches_Å": {"Mo": 1.36}, "what_came_clear": [{"what": "Ar", "through": "the top", "clear_after_fs": 209, "kinetic_energy_far_away_eV": 2.37, "degrees_from_the_normal": 13, "turned_by_degrees": 167, "cost_of_the_rest_of_its_way_when_taken_out_eV": 0.04}], "greatest_kinetic_energy_of_one_of_the_slab's_atoms_eV": {"Mo": {"in_the_trajectory": 23.69, "from_a_head-on_collision_of_two_free_atoms": 62.26}}, "where_the_energy_is_at_the_end_eV": {"the_motion_of_all_that_left": 2.37, "the_motion_of_all_that_stayed": 8.76, "potential_energy": 23.24, "taken_up_by_friction": 40.58, "lost_by_the_total's_error": 0.04}, "some_steps": {"columns": ["fs", "the projectile's depth, Å", "its kinetic energy, eV", "its nearest atom, Å", "the slab's kinetic energy, eV", "the potential energy, eV"], "rows": [[0.7, -4.12, 75.02, "Mo 4.21", 0.0, -0.03], [4.1, -3.47, 75.0, "Mo 3.58", 0.0, -0.01], [7.5, -2.82, 74.8, "Mo 2.95", 0.0, 0.18], [10.9, -2.17, 73.76, "Mo 2.34", 0.0, 1.2], [14.4, -1.52, 66.5, "Mo 1.76", 0.08, 8.31], [18.4, -0.9, 36.67, "Mo 1.36", 4.86, 33.67], [23.5, -0.45, 35.45, "Mo 1.77", 23.05, 16.2], [41.0, 0.33, 3.8, "Mo 1.83", 44.68, 26.44], [99.6, 0.06, 1.82, "Mo 3.16", 26.72, 40.36], [159.3, -1.85, 2.41, "Mo 3.89", 18.09, 35.08], [197.3, -3.12, 2.42, "Mo 4.45", 19.34, 29.5], [237.6, null, null, null, 15.0, 29.36], [362.1, null, null, null, 10.4, 23.68]]}}, "the_hardest_collision": {"about": "The step with the greatest force on the projectile, before anything had left. Its potential energy counts from the slab at rest and the projectile far away, and is a single point in each method on r²SCAN's structures. ", "fs": 18.4, "depth_Å": -0.9, "nearest_atom": "Mo", "distance_Å": 1.36, "r²SCAN_force_eV_per_Å": 116.3, "the_projectile's_kinetic_energy_eV": 36.67, "potential_energy_eV": {"r²SCAN": 33.66, "r²SCAN+rVV10": 33.46, "PBEsol": 32.42, "RPBE": 34.36}, "the_methods'_spread": "1.94 eV, which is 3% of the impact's energy"}, "afterwards": {"about": "The slab was relaxed in r²SCAN to forces of 0.06 eV/Å, which can leave a few tenths of an eV of strain. The lasting energy is that of this slab, and of each atom or group that was taken out, relaxed and at rest, over the untouched slab's and the free projectile's. The other methods' are single points on r²SCAN's structures. One k-point couples the damage to its periodic images, so each method's value includes +0.53 eV, by which a shifted 2×2 mesh changes r²SCAN's on the same structures.", "lasting_energy_eV (negative is downhill)": {"r²SCAN": 8.28, "r²SCAN+rVV10": 8.58, "PBEsol": 8.47, "RPBE": 7.5}, "methods_on_its_sign": "they agree", "starting_places_with_no_like_atom_within_1_Å": "3 Mo", "the_furthest_moves_of_over_1_Å": ["Mo from 4.63 -0.64 0.00 to 5.57 -2.59 1.78", "Mo from -0.11 2.04 0.00 to -2.52 3.41 0.00", "Mo from 2.26 0.70 0.00 to 4.66 -0.67 0.07", "Mo from 1.31 -4.66 0.00 to -1.10 -3.33 -0.02", "Mo from -2.48 3.38 0.00 to -3.80 2.44 1.80", "Mo from -1.06 -3.32 0.00 to -2.48 -4.04 1.77"]}, "starting_structure": {"about": "36 atoms at and beneath the first contact, relaxed in r²SCAN. All places are in Cartesian Å, with x and y from the aim, and z from the host's top. The line of flight crosses x = y = 0 at z = 2.00.", "cell": [[8.532, -10.725, 0.0], [13.745, 4.022, 0.0], [0.0, 0.0, 22.8]], "atoms": ["Mo -0.59 -0.64 0.00", "Mo -0.11 2.04 0.00", "Mo 2.26 0.70 0.00", "Mo 1.78 -1.98 0.00", "Mo -2.95 0.70 0.00", "Mo -1.06 -3.32 0.00", "Mo -3.43 -1.98 0.00", "Mo -2.48 3.38 0.00", "Mo 2.73 3.38 0.00", "Mo 4.63 -0.64 0.00", "Mo 0.36 4.72 0.00", "Mo 1.31 -4.66 0.00", "Mo 4.15 -3.32 0.00", "Mo 5.10 2.04 0.00", "Mo -5.33 2.04 0.00", "Mo -5.80 -0.64 0.00", "Mo 0.84 0.03 -2.12", "Mo -1.53 1.37 -2.12", "Mo -2.01 -1.31 -2.12", "Mo 0.36 -2.65 -2.12", "Mo 1.31 2.71 -2.12", "Mo 3.21 -1.31 -2.12", "Mo 3.68 1.37 -2.12", "Mo -1.06 4.05 -2.12", "Mo -4.38 0.03 -2.12", "Mo -2.48 -3.99 -2.12", "Mo -3.90 2.71 -2.12", "Mo 2.73 -3.99 -2.12", "Mo -0.11 -5.33 -2.12", "Mo -0.59 -0.64 -4.37", "Mo -0.11 2.04 -4.37", "Mo 2.26 0.70 -4.37", "Mo 1.78 -1.98 -4.37", "Mo -2.96 0.70 -4.37", "Mo -1.06 -3.32 -4.37", "Mo -3.43 -1.98 -4.37"]}, "run_times": ["r²SCAN relaxation in VASP, 2 runs (130 atoms): 4,029 to 4,378 s each on 32 vCPUs (AMD EPYC).", "single points of a free atom or molecule in VASP, in several spin states (r²SCAN) (1 atoms): 32 s on 16 vCPUs (AMD EPYC).", "a leg of a r²SCAN trajectory in VASP, 4 runs (131 atoms): 3,833 to 12,433 s each on 32 vCPUs (AMD EPYC).", "r²SCAN relaxation in VASP, after an impact (130 atoms): 11,343 s on 32 vCPUs (AMD EPYC).", "single points in VASP (r²SCAN, r²SCAN+rVV10, PBEsol, RPBE), 3 runs (130 to 131 atoms): 1,818 to 2,795 s each on 32 vCPUs (AMD EPYC, Intel Xeon).", "single points of a free atom or molecule in VASP, in several spin states (r²SCAN, r²SCAN+rVV10, PBEsol, RPBE) (1 atoms): 54 s on 16 vCPUs (AMD EPYC).", "single point in VASP (r²SCAN), 2 runs (130 atoms): 3,817 to 6,477 s each on 32 vCPUs (AMD EPYC, Intel Xeon).", "r²SCAN single point in VASP, with Bader's charges by critic2 (130 atoms): 1,314 s on 32 vCPUs (AMD EPYC)."]}